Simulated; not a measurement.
{"formula": "Mg8Ga3Sn3", "space_group": "P-1", "property": "Mössbauer parameters", "of": {"nucleus": "119Sn"}, "method": {"name": "r²SCAN", "program": "dft", "known_error": "In our tests its isomer shifts missed 27 measured ones by 0.12 mm/s on average, and its splittings were typically a quarter off, and too large for tin(II)."}, "notes": ["The parameters are for atoms at rest. Velocities are for the γ ray of 23.87 keV. The splitting has the sign of eQVzz, for the excited level's tabulated quadrupole moment Q of −132 mb (Stone, IAEA, INDC(NDS)-0833, 2021). A site's number counts its element's sites in the structure's order.", "The isomer shift is against CaSnO₃ or SnO₂, from the density at the nucleus by a straight line that is fitted to the measured shifts of 27 sites. How well it ranks similar crystals hasn't been tested.", "Spin–orbit coupling is left out, which can move the gradients at and beside Sn. In our tests it moved some heavy elements' by next to nothing, and Bi's in Bi₂Se₃ by over half.", "Where the asymmetry is near 1, the signs and Vzz's axis say little."], "values": {"sites": {"Sn1": {"isomer_shift_mm_per_s": 2.23, "quadrupole_splitting_mm_per_s": 0.89, "Vzz_1e21_V_per_m2": 9.26, "asymmetry": 1.0}, "Sn2": {"isomer_shift_mm_per_s": 2.32, "quadrupole_splitting_mm_per_s": -0.65, "Vzz_1e21_V_per_m2": 7.56, "asymmetry": 0.5, "Vzz_axis": "at 33° to its shortest bond (to Mg)"}}, "mean_isomer_shift_mm_per_s": 2.29}, "structure": {"cell": {"a": 5.368, "b": 8.242, "c": 8.081, "alpha": 113.22, "beta": 97.69, "gamma": 107.68}, "sites": [["Mg", "2i", 0.1173, 0.1353, 0.405], ["Mg", "2i", 0.1595, 0.6729, 0.9382], ["Mg", "2i", 0.299, 0.7893, 0.3681], ["Mg", "2i", 0.4308, 0.4192, 0.2754], ["Ga", "1a", 0, 0, 0], ["Ga", "2i", 0.4516, 0.9271, 0.7808], ["Sn", "1g", 0, 0.5, 0.5], ["Sn", "2i", 0.2775, 0.2745, 0.843]], "relaxed_in": "r²SCAN", "starting_structure": "a calculated one from the Alexandria database"}, "ground_state": {"method": "r²SCAN", "program": "dft", "energy_above_hull_meV_per_atom": 161, "magnetic_order": "none"}, "notes_on_the_results": {"notes": ["At Sn1 the asymmetry is so near 1 that the quadrupole splitting and Vzz have no sign.", "By Löwdin's projections, Sn1's valence shell holds 1.74 s and 3.73 p electrons, of which the p orbital along the axis of Vzz holds 1.02 electrons, and the two across it 1.36 each on average; Sn2's valence shell holds 1.72 s and 3.55 p electrons, of which the p orbital along the axis of Vzz holds 1.04 electrons, and the two across it 1.25 each on average. These counts move charge from anions to cations, so they compare only between sites with like neighbours, and to about 0.03 electron. In our tests such counts followed large changes of a gradient, but not always those of about 10%. In a few test crystals an s electron was worth about +3.6 mm/s of shift, and a p electron −0.4."]}, "run_times": {"this_property": ["r²SCAN single point with electric field gradients, 2 runs (14 atoms): 12 s (324 k-points) and 24 s (672 k-points) on 16 vCPUs (AMD EPYC).", "r²SCAN single point (14 atoms, 324 k-points): 45 s on 16 vCPUs (Intel Xeon).", "Together these used 22 vCPU-minutes."]}}